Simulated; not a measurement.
{"formula": "Ba3Y2O6", "space_group": "I4/mmm", "property": "electronic permittivity and Born charges", "method": {"name": "HSE06 perturbation theory, with the ions held, on the structure from r²SCAN", "program": "dft", "known_error": "In our tests of HSE06 on 19 crystals without moments, the electronic permittivity was typically 2% from the measured one, and at worst 35% too low."}, "notes": ["The indices and the reflectance, at normal incidence, hold well below the gap and above the vibrations, and the polarisability is by Clausius and Mossotti's relation. A single permittivity is a mean over directions, and the single index and the reflectance follow from the mean electronic permittivity. The principal indices are listed lowest first, and the birefringence is their spread.", "Tensors have x along a and y in the plane of a and b, and a Born tensor is that of the atom at its site's listed position, with a row for each direction of the field. An element's sites are numbered in the structure's order.", "The structure's stability wasn't tested in HSE06.", "The remaining notes are on the crystal's structure and ground state.", "The gap in r²SCAN is typically 20 to 30% too narrow, by our tests."], "caution": "The crystal's structure or ground state is in some doubt; see the notes after the results.", "values": {"electronic_permittivity": 3.63, "refractive_index": 1.91, "principal_refractive_indices": [1.889, 1.889, 1.939], "birefringence": 0.05, "reflectance_below_the_gap": 0.097, "electronic_polarisability_Å3_per_formula_unit": 22.9, "electronic_permittivity_tensor": [[3.57, 0, 0], [0, 3.57, 0], [0, 0, 3.76]], "born_charges_e": [{"site": "Ba1", "mean": 2.69, "tensor": [[2.39, 0, 0], [0, 2.39, 0], [0, 0, 3.28]]}, {"site": "Ba2", "mean": 2.58, "tensor": [[2.34, 0, 0], [0, 2.34, 0], [0, 0, 3.06]]}, {"site": "Y", "mean": 3.49, "tensor": [[3.88, 0, 0], [0, 3.88, 0], [0, 0, 2.72]]}, {"site": "O1", "mean": -2.37, "tensor": [[-1.87, 0, 0], [0, -1.87, 0], [0, 0, -3.37]]}, {"site": "O2", "mean": -2.52, "tensor": [[-3.31, 0, 0], [0, -2.24, 0], [0, 0, -2.03]]}]}, "structure": {"cell": {"a": 4.374, "c": 21.475}, "sites": [["Ba", "2a", 0, 0, 0], ["Ba", "4e", 0, 0, 0.1828], ["Y", "4e", 0, 0, 0.3987], ["O", "4e", 0, 0, 0.3001], ["O", "8g", 0, 0.5, 0.0826]], "relaxed_in": "r²SCAN", "starting_structure": "a calculated one from the Materials Project"}, "ground_state": {"method": "r²SCAN", "program": "dft", "energy_above_hull_meV_per_atom": 48, "magnetic_order": "none"}, "notes_on_the_results": {"notes": ["The remaining notes are on the crystal's structure and ground state.", "Learned potentials relaxed some other structures of this formula and put them higher, and DFT didn't calculate them, so one may still be lower."]}, "run_times": {"this_property": ["HSE06 single point (11 atoms, 25 k-points): 9 s on 16 vCPUs (AMD EPYC).", "HSE06 DFPT permittivity and Born charges with their ground state (11 atoms, 25 k-points): 3.0 min on 16 vCPUs (AMD EPYC).", "Together these used 50 vCPU-minutes."]}}